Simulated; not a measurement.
{"formula": "Os", "space_group": "P6_3/mmc", "property": "relaxed structure and ground state", "method": {"name": "PBE0", "program": "dft", "in_general": "The crystal is relaxed with density functional theory in a plane-wave PAW code, using PBE0, a hybrid functional with a quarter of exact exchange, with spin. DFT starts from a learned potential's guess (PET-MAD or PET-OMat) where that lies near the starting structure, and from the starting structure too where the guess goes far. A few collinear magnetic orders are tried wherever a moment survives, and the relaxation keeps the starting symmetry unless such an order lowers it. All this is at 0 K, for perfectly ordered crystals, without zero-point energy, spin–orbit coupling, a Hubbard U or long-range dispersion forces. Here r²SCAN relaxes each crystal first and searches its magnetic orders. PBE0 then relaxes it again on a coarser k-mesh, and its energy is corrected to the usual mesh by the change that r²SCAN shows between the two. In HSE06, where we tested it, that leaves an error of about 2 meV per atom in an insulator, and up to 20 in a metal. Where both functionals give a crystal no moments and a gap of over 0.15 eV, and r²SCAN shows that the coarser mesh displaces its structure, that is corrected in the same way."}, "notes": ["PBE0 began from r²SCAN's result, and ran on a coarser k-mesh. Its energy is corrected to the usual mesh by the change that r²SCAN shows between the two, which in a metal leaves it uncertain by 5 to 20 meV per atom."], "values": {"volume_Å3_per_atom": 13.81, "density_g_per_cm3": 22.88, "formation_energy_eV_per_atom": 0.0, "band_gap_eV": 0.0, "magnetic_order": "none"}, "structure": {"cell": {"a": 2.727, "c": 4.289}, "sites": [["Os", "2c", "1/3", "2/3", 0.25]], "relaxed_in": "PBE0", "starting_structure": "a measured one from the Crystallography Open Database", "before_relaxation": {"space_group": "P6_3/mmc", "cell": {"a": 2.734, "c": 4.32}, "sites": [["Os", "2c", "1/3", "2/3", 0.25]]}}, "measured": ["Measured at an unlisted temperature: a = 2.734 Å and c = 4.320 Å (Zapiski Vserossijskogo Mineralogicheskogo Obshchestva 127, 41, 1998; COD 9017843). The relaxed volume is 1.2% smaller."], "notes_on_the_results": {"notes": ["Relaxed Os: space group P6_3/mmc, 2 atoms in the primitive cell, 13.81 Å³ per atom, 22.88 g/cm³", "Neighbours: Os has 12 Os (6 at 2.66 and 6 at 2.73 Å) [anticuboctahedron].", "Formation energy: 0.000 eV per atom, from hcp Os (space group P6_3/mmc).", "Magnetism: no moments. No lower state with moments came from a search in r²SCAN, or from a start with high spins in PBE0.", "r²SCAN had relaxed the crystal to 14.01 Å³ per atom.", "Band gap (PBE0): none, so it is a metal."]}, "run_times": {"this_calculation": ["r²SCAN single point, 5 runs (2 atoms): from 2 s (1,764 k-points) to 16 s (2,250 k-points, spin-polarised, light settings) on 4 vCPUs (Intel Xeon), summing to 34 s.", "r²SCAN relaxation, 2 runs (2 atoms, 4 steps): 20 s (3,888 k-points) and 33 s (8,640 k-points) on 4 vCPUs (Intel Xeon).", "PBE0 single point, 3 runs (2 atoms, 1,764 k-points): from 52 s to 3.3 min (spin-polarised) on 16 vCPUs (Intel Xeon), summing to 5.6 min.", "PBE0 relaxation (2 atoms, 1,764 k-points, 5 steps): 6.6 min on 16 vCPUs (Intel Xeon).", "Together these used 3.3 vCPU-hours."]}}